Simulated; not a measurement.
{"formula": "Cs2ZnZrS4", "space_group": "Fddd", "property": "spin–orbit splittings at the band edges", "method": {"name": "r²SCAN with spin–orbit coupling", "program": "dft", "known_error": "In our tests on 11 semiconductors with no atom heavier than tellurium, r²SCAN's split-off energies were typically 5% under the measured ones (in Carrier and Wei, arXiv:cond-mat/0403409), while its gaps are usually too narrow, and its spin splittings have had only one test against measurement (Sakano et al., arXiv:1205.3005)."}, "notes": ["The bands, and so the gap, were made self-consistent with spin–orbit coupling, with no atom moved.", "The crystal has an inversion, which with time reversal keeps every level twofold, so no band's spins are split.", "The remaining notes are on the crystal's structure and ground state.", "The gap in r²SCAN+rVV10 is typically 20 to 30% too narrow, by our tests."], "structure": {"origin_choice": 2, "cell": {"a": 5.891, "b": 13.97, "c": 24.94}, "sites": [["Cs", "16g", 0.125, 0.125, 0.4478], ["Zn", "8a", 0.125, 0.125, 0.125], ["Zr", "8b", 0.125, 0.125, 0.625], ["S", "32h", 0.1199, 0.2792, 0.3226]], "relaxed_in": "r²SCAN+rVV10", "starting_structure": "a calculated one from the Alexandria database"}, "values": {"r²SCAN_gap_without_the_coupling_eV": 3.43, "r²SCAN_gap_with_the_coupling_eV": 3.43, "valence_top_at": "Γ", "conduction_bottom_at": "Γ", "valence_spin_splitting_meV": 0, "valence_spin_splitting_coefficient_α_eV_Å": 0, "conduction_spin_splitting_meV": 0, "conduction_spin_splitting_coefficient_α_eV_Å": 0}, "ground_state": {"method": "r²SCAN+rVV10", "program": "dft", "energy_above_hull_meV_per_atom": 69, "magnetic_order": "none"}, "notes_on_the_results": {"notes": ["Without the coupling, neither edge is a threefold level that lies clear of the other bands, so no split-off energy is given."]}, "run_times": {"this_property": ["r²SCAN single point, 2 runs (16 atoms): 15 s (20 k-points) and 35 s (80 k-points) on 4 vCPUs (Intel Xeon).", "r²SCAN single point with band energies (16 atoms, 20 k-points, bands at 45 k-points): 12 s on 16 vCPUs (Intel Xeon).", "r²SCAN single point with band energies (16 atoms, 20 k-points, bands at 4 k-points): 14 s on 4 vCPUs (Intel Xeon).", "r²SCAN+SOC single point with band energies (16 atoms, 20 k-points, with a search for the band edges over many further k-points): 37 s on 16 vCPUs (Intel Xeon).", "Together these used 17 vCPU-minutes."]}}